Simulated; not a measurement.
{"material": "amorphous Sm₀.₉Ti₀.₁O₁.₃₃N₀.₁₅ on 4H-SiC", "family": "amorphous insulators on GaN and silicon carbide", "design": {"channel": "4H-SiC", "host": "Sm", "guest": "Ti", "share": 0.1, "nitrogen": 0.1}, "what": "one periodic stack of amorphous Sm₀.₉Ti₀.₁O₁.₃₃N₀.₁₅ and 4H-SiC(0001), with two interfaces", "formula": "Sm33Ti4C120H24N7O59Si120", "method": "Quenched from the melt with the learned potential PET-MAD, and partly relaxed in r²SCAN (our DFT code) with the channel's inner planes held. The barriers use this stack's line-up, HSE06 edges for the channel, and dielectric-dependent PBE0 edges for the vibrating glass. The channel is two mirrored halves, whose backs are capped with hydrogen and face each other across a gap.", "check_against_measurements": {"summary": "Barriers for holes were compared with 18 photoemission values from three groups, mostly of simple oxides on GaN. A change of insulator within one group's values was 0.63 eV off, against 1.03 eV for predicting no change, but among the metal oxides alone it was hardly better than predicting no change. Barriers for electrons failed the same check (1.6 eV off, no better than no change), and oxynitrides, the interface's own dipole and the other properties are unchecked.", "properties": {"barrier for holes": {"bar": "missed, with an error in a change of 0.63 eV, where 0.5 was allowed and predicting no change gives 1.03", "least_change_taken_as_resolved": "0.65 eV"}}, "failed": {"barrier for electrons": "an error in a change of 1.63 eV, against a bar of 0.50 and 1.60 for predicting no change"}}, "known_limit": "Against 12 measured cases on GaN and SiC, ten of this method's conduction edges were within about 0.8 eV, as often high as low. MgO's was about 3 eV too low, and that of an oxide of Al and Ti 1.5 eV too high. So a change in the barrier for electrons between insulators was no better than predicting none. Where our DFT code holds a lanthanide's 4f shell in the core, it uses pslibrary's PAW files with an added f projector. That projector was set by agreement with VASP, so a repeat in VASP isn't wholly independent.", "caveats": ["The learned potential treated Sm as Y. DFT has Sm with its 4f shell in the core, so the edges leave out any 4f levels.", "By our own rule, a cell is partly crystallised if its cations' strongest Bragg peak is over half a perfect crystal's. Glassy ones have 0.15 to 0.4 of it, and some lie between.", "The hybrid's gaps of these glasses can miss those of real films by about 2 eV either way. Silica's is 9.9 eV against a measured 8.9 (Afanas'ev and Stesmans, 2000), and MgO's barriers on GaN are 2.3 eV for holes and 0.1 for electrons, against a measured 1.2 and 2.8 (Supardan and colleagues, 2019)."], "caution": "Some of these results are doubtful; see the notes after them.", "quench_ps": 13.8, "partly_crystallised": false, "strongest_bragg_peak_of_the_cations": 0.42, "barriers_ev": {"electrons": -0.273, "holes": 1.124}, "r2scan_gap_at_one_k_point_ev": 1.459, "largest_force_left_ev_angstrom": 0.157, "structure_from_learned_potential": {"lattice_angstrom": [[9.228, 5.328, 0.0], [-9.228, 5.328, 0.0], [0.0, 0.0, 47.119]], "sites_fractional": [["Si", 0.0007, 0.494, 0.5826], ["Si", 0.1695, 0.8409, 0.5801], ["Si", 0.9949, 0.9987, 0.5813], ["Si", 0.1673, 0.3347, 0.5818], ["Si", 0.3354, 0.6703, 0.5825], ["Si", 0.3334, 0.1693, 0.5834], ["Si", 0.4987, 0.5053, 0.5815], ["Si", 0.6651, 0.8335, 0.584], ["Si", 0.498, 0.9981, 0.5825], ["Si", 0.6659, 0.3317, 0.5815], ["Si", 0.8324, 0.6665, 0.5816], ["Si", 0.8315, 0.1623, 0.5815], ["C", 0.1653, 0.6669, 0.5695], ["C", 0.3362, 0.006, 0.5682], ["C", 0.1666, 0.1667, 0.5693], ["C", 0.3313, 0.5021, 0.5683], ["C", 0.4995, 0.8338, 0.5686], ["C", 0.499, 0.3348, 0.5692], ["C", 0.6673, 0.668, 0.5685], ["C", 0.8303, 0.9973, 0.5679], ["C", 0.665, 0.1652, 0.5686], ["C", 0.8348, 0.4988, 0.5692], ["C", 0.9985, 0.8336, 0.5679], ["C", 0.0, 0.3311, 0.5683], ["Si", 0.1664, 0.6663, 0.5286], ["Si", 0.3343, 0.0018, 0.5282], ["Si", 0.1669, 0.1667, 0.5286], ["Si", 0.333, 0.5007, 0.5283], ["Si", 0.5001, 0.8334, 0.5287], ["Si", 0.4995, 0.3332, 0.5286], ["Si", 0.6668, 0.6673, 0.5285], ["Si", 0.8323, 0.9991, 0.5283], ["Si", 0.666, 0.1659, 0.5284], ["Si", 0.8338, 0.4998, 0.5285], ["Si", 0.9992, 0.8333, 0.528], ["Si", 0.0001, 0.333, 0.5283], ["C", 0.1667, 0.5, 0.5149], ["C", 0.3333, 0.8333, 0.5149], ["C", 0.1667, 1.0, 0.5149], ["C", 0.3333, 0.3333, 0.5149], ["C", 0.5, 0.6667, 0.5149], ["C", 0.5, 0.1667, 0.5149], ["C", 0.6667, 0.5, 0.5149], ["C", 0.8333, 0.8333, 0.5149], ["C", 0.6667, 1.0, 0.5149], ["C", 0.8333, 0.3333, 0.5149], ["C", 0.0, 0.6667, 0.5149], ["C", 0.0, 0.1667, 0.5149], ["Si", 0.1667, 0.5, 0.4747], ["Si", 0.3333, 0.8333, 0.4747], ["Si", 0.1667, 1.0, 0.4747], ["Si", 0.3333, 0.3333, 0.4747], ["Si", 0.5, 0.6667, 0.4747], ["Si", 0.5, 0.1667, 0.4747], ["Si", 0.6667, 0.5, 0.4747], ["Si", 0.8333, 0.8333, 0.4747], ["Si", 0.6667, 1.0, 0.4747], ["Si", 0.8333, 0.3333, 0.4747], ["Si", 0.0, 0.6667, 0.4747], ["Si", 0.0, 0.1667, 0.4747], ["C", 0.1667, 0.6667, 0.4613], ["C", 0.3333, 0.0, 0.4613], ["C", 0.1667, 0.1667, 0.4613], ["C", 0.3333, 0.5, 0.4613], ["C", 0.5, 0.8333, 0.4613], ["C", 0.5, 0.3333, 0.4613], ["C", 0.6667, 0.6667, 0.4613], ["C", 0.8333, 0.0, 0.4613], ["C", 0.6667, 0.1667, 0.4613], ["C", 0.8333, 0.5, 0.4613], ["C", 0.0, 0.8333, 0.4613], ["C", 0.0, 0.3333, 0.4613], ["Si", 0.1667, 0.6667, 0.4213], ["Si", 0.3333, 0.0, 0.4213], ["Si", 0.1667, 0.1667, 0.4213], ["Si", 0.3333, 0.5, 0.4213], ["Si", 0.5, 0.8333, 0.4213], ["Si", 0.5, 0.3333, 0.4213], ["Si", 0.6667, 0.6667, 0.4213], ["Si", 0.8333, 0.0, 0.4213], ["Si", 0.6667, 0.1667, 0.4213], ["Si", 0.8333, 0.5, 0.4213], ["Si", 0.0, 0.8333, 0.4213], ["Si", 0.0, 0.3333, 0.4213], ["C", 1.0, 0.5, 0.408], ["C", 0.1667, 0.8333, 0.408], ["C", 0.0, 0.0, 0.408], ["C", 0.1667, 0.3333, 0.408], ["C", 0.3333, 0.6667, 0.408], ["C", 0.3333, 0.1667, 0.408], ["C", 0.5, 0.5, 0.408], ["C", 0.6667, 0.8333, 0.408], ["C", 0.5, 1.0, 0.408], ["C", 0.6667, 0.3333, 0.408], ["C", 0.8333, 0.6667, 0.408], ["C", 0.8333, 0.1667, 0.408], ["Si", 1.0, 0.5, 0.3678], ["Si", 0.1667, 0.8333, 0.3678], ["Si", 0.0, 0.0, 0.3678], ["Si", 0.1667, 0.3333, 0.3678], ["Si", 0.3333, 0.6667, 0.3678], ["Si", 0.3333, 0.1667, 0.3678], ["Si", 0.5, 0.5, 0.3678], ["Si", 0.6667, 0.8333, 0.3678], ["Si", 0.5, 1.0, 0.3678], ["Si", 0.6667, 0.3333, 0.3678], ["Si", 0.8333, 0.6667, 0.3678], ["Si", 0.8333, 0.1667, 0.3678], ["C", 0.1667, 0.6667, 0.3545], ["C", 0.3333, 0.0, 0.3545], ["C", 0.1667, 0.1667, 0.3545], ["C", 0.3333, 0.5, 0.3545], ["C", 0.5, 0.8333, 0.3545], ["C", 0.5, 0.3333, 0.3545], ["C", 0.6667, 0.6667, 0.3545], ["C", 0.8333, 0.0, 0.3545], ["C", 0.6667, 0.1667, 0.3545], ["C", 0.8333, 0.5, 0.3545], ["C", 0.0, 0.8333, 0.3545], ["C", 0.0, 0.3333, 0.3545], ["H", 0.1667, 0.6667, 0.3318], ["H", 0.3333, 0.0, 0.3318], ["H", 0.1667, 0.1667, 0.3318], ["H", 0.3333, 0.5, 0.3318], ["H", 0.5, 0.8333, 0.3318], ["H", 0.5, 0.3333, 0.3318], ["H", 0.6667, 0.6667, 0.3318], ["H", 0.8333, 0.0, 0.3318], ["H", 0.6667, 0.1667, 0.3318], ["H", 0.8333, 0.5, 0.3318], ["H", 0.0, 0.8333, 0.3318], ["H", 0.0, 0.3333, 0.3318], ["Si", 0.0028, 0.5079, 0.9995], ["Si", 0.1731, 0.8368, 0.999], ["Si", 0.0033, 0.9998, 0.9981], ["Si", 0.1667, 0.3325, 0.9993], ["Si", 0.3336, 0.6678, 0.9991], ["Si", 0.3344, 0.1664, 0.0003], ["Si", 0.501, 0.5021, 0.0079], ["Si", 0.6657, 0.8383, 0.999], ["Si", 0.5042, 0.0082, 0.0009], ["Si", 0.6698, 0.3378, 0.0004], ["Si", 0.8302, 0.6653, 0.9965], ["Si", 0.8377, 0.1741, 0.9998], ["C", 0.1704, 0.6699, 0.0134], ["C", 0.3362, 0.003, 0.014], ["C", 0.1669, 0.167, 0.0131], ["C", 0.3326, 0.5002, 0.0133], ["C", 0.5001, 0.8363, 0.0129], ["C", 0.5017, 0.3353, 0.0139], ["C", 0.6677, 0.6714, 0.0129], ["C", 0.8359, 0.0028, 0.0119], ["C", 0.6708, 0.1719, 0.0142], ["C", 0.834, 0.504, 0.013], ["C", 0.0003, 0.8322, 0.0118], ["C", 0.004, 0.339, 0.0131], ["Si", 0.1672, 0.6676, 0.0531], ["Si", 0.3332, 0.9998, 0.0535], ["Si", 0.1657, 0.1658, 0.0531], ["Si", 0.3322, 0.4999, 0.0541], ["Si", 0.4998, 0.8342, 0.0531], ["Si", 0.5003, 0.3329, 0.0544], ["Si", 0.668, 0.6685, 0.0538], ["Si", 0.834, 0.0007, 0.0527], ["Si", 0.6679, 0.1677, 0.0537], ["Si", 0.8342, 0.5011, 0.053], ["Si", 0.0001, 0.8328, 0.0523], ["Si", 0.0004, 0.334, 0.0531], ["C", 0.1667, 0.5, 0.0667], ["C", 0.3333, 0.8333, 0.0667], ["C", 0.1667, 1.0, 0.0667], ["C", 0.3333, 0.3333, 0.0667], ["C", 0.5, 0.6667, 0.0667], ["C", 0.5, 0.1667, 0.0667], ["C", 0.6667, 0.5, 0.0667], ["C", 0.8333, 0.8333, 0.0667], ["C", 0.6667, 1.0, 0.0667], ["C", 0.8333, 0.3333, 0.0667], ["C", 0.0, 0.6667, 0.0667], ["C", 0.0, 0.1667, 0.0667], ["Si", 0.1667, 0.5, 0.1069], ["Si", 0.3333, 0.8333, 0.1069], ["Si", 0.1667, 1.0, 0.1069], ["Si", 0.3333, 0.3333, 0.1069], ["Si", 0.5, 0.6667, 0.1069], ["Si", 0.5, 0.1667, 0.1069], ["Si", 0.6667, 0.5, 0.1069], ["Si", 0.8333, 0.8333, 0.1069], ["Si", 0.6667, 1.0, 0.1069], ["Si", 0.8333, 0.3333, 0.1069], ["Si", 0.0, 0.6667, 0.1069], ["Si", 0.0, 0.1667, 0.1069], ["C", 0.1667, 0.6667, 0.1203], ["C", 0.3333, 0.0, 0.1203], ["C", 0.1667, 0.1667, 0.1203], ["C", 0.3333, 0.5, 0.1203], ["C", 0.5, 0.8333, 0.1203], ["C", 0.5, 0.3333, 0.1203], ["C", 0.6667, 0.6667, 0.1203], ["C", 0.8333, 0.0, 0.1203], ["C", 0.6667, 0.1667, 0.1203], ["C", 0.8333, 0.5, 0.1203], ["C", 0.0, 0.8333, 0.1203], ["C", 0.0, 0.3333, 0.1203], ["Si", 0.1667, 0.6667, 0.1603], ["Si", 0.3333, 0.0, 0.1603], ["Si", 0.1667, 0.1667, 0.1603], ["Si", 0.3333, 0.5, 0.1603], ["Si", 0.5, 0.8333, 0.1603], ["Si", 0.5, 0.3333, 0.1603], ["Si", 0.6667, 0.6667, 0.1603], ["Si", 0.8333, 0.0, 0.1603], ["Si", 0.6667, 0.1667, 0.1603], ["Si", 0.8333, 0.5, 0.1603], ["Si", 0.0, 0.8333, 0.1603], ["Si", 0.0, 0.3333, 0.1603], ["C", 1.0, 0.5, 0.1736], ["C", 0.1667, 0.8333, 0.1736], ["C", 0.0, 0.0, 0.1736], ["C", 0.1667, 0.3333, 0.1736], ["C", 0.3333, 0.6667, 0.1736], ["C", 0.3333, 0.1667, 0.1736], ["C", 0.5, 0.5, 0.1736], ["C", 0.6667, 0.8333, 0.1736], ["C", 0.5, 1.0, 0.1736], ["C", 0.6667, 0.3333, 0.1736], ["C", 0.8333, 0.6667, 0.1736], ["C", 0.8333, 0.1667, 0.1736], ["Si", 1.0, 0.5, 0.2137], ["Si", 0.1667, 0.8333, 0.2137], ["Si", 0.0, 0.0, 0.2137], ["Si", 0.1667, 0.3333, 0.2137], ["Si", 0.3333, 0.6667, 0.2137], ["Si", 0.3333, 0.1667, 0.2137], ["Si", 0.5, 0.5, 0.2137], ["Si", 0.6667, 0.8333, 0.2137], ["Si", 0.5, 1.0, 0.2137], ["Si", 0.6667, 0.3333, 0.2137], ["Si", 0.8333, 0.6667, 0.2137], ["Si", 0.8333, 0.1667, 0.2137], ["C", 0.1667, 0.6667, 0.2271], ["C", 0.3333, 0.0, 0.2271], ["C", 0.1667, 0.1667, 0.2271], ["C", 0.3333, 0.5, 0.2271], ["C", 0.5, 0.8333, 0.2271], ["C", 0.5, 0.3333, 0.2271], ["C", 0.6667, 0.6667, 0.2271], ["C", 0.8333, 0.0, 0.2271], ["C", 0.6667, 0.1667, 0.2271], ["C", 0.8333, 0.5, 0.2271], ["C", 0.0, 0.8333, 0.2271], ["C", 0.0, 0.3333, 0.2271], ["H", 0.1667, 0.6667, 0.2498], ["H", 0.3333, 0.0, 0.2498], ["H", 0.1667, 0.1667, 0.2498], ["H", 0.3333, 0.5, 0.2498], ["H", 0.5, 0.8333, 0.2498], ["H", 0.5, 0.3333, 0.2498], ["H", 0.6667, 0.6667, 0.2498], ["H", 0.8333, 0.0, 0.2498], ["H", 0.6667, 0.1667, 0.2498], ["H", 0.8333, 0.5, 0.2498], ["H", 0.0, 0.8333, 0.2498], ["H", 0.0, 0.3333, 0.2498], ["O", 0.8686, 0.723, 0.721], ["Sm", 0.1669, 0.0656, 0.8125], ["Sm", 0.4062, 0.6537, 0.8764], ["O", 0.6564, 0.3286, 0.966], ["O", 0.3205, 0.9529, 0.8189], ["N", 0.6632, 0.833, 0.6197], ["Sm", 0.3079, 0.9579, 0.7566], ["O", 0.177, 0.7365, 0.7386], ["O", 0.6784, 0.5518, 0.885], ["Sm", 0.614, 0.5727, 0.9307], ["N", 0.1476, 0.0351, 0.7657], ["O", 0.1788, 0.8614, 0.6144], ["O", 0.6654, 0.3315, 0.6166], ["O", 0.6027, 0.2567, 0.8591], ["Sm", 0.8522, 0.4883, 0.8798], ["O", 0.3436, 0.1713, 0.9667], ["O", 0.7927, 0.9447, 0.7767], ["Sm", 0.7695, 0.2547, 0.647], ["Sm", 0.5315, 0.3887, 0.6438], ["O", 0.5596, 0.0796, 0.6693], ["Sm", 0.0301, 0.6759, 0.6381], ["O", 0.2319, 0.771, 0.6658], ["Sm", 0.2173, 0.8433, 0.87], ["Ti", 0.8593, 0.1058, 0.6973], ["O", 0.9686, 0.2465, 0.6714], ["N", 0.9358, 0.3572, 0.8603], ["O", 0.6462, 0.606, 0.673], ["O", 0.3546, 0.8133, 0.8978], ["Sm", 0.6557, 0.0343, 0.7638], ["Sm", 0.7675, 0.7844, 0.8723], ["O", 0.2518, 0.679, 0.848], ["O", 0.6559, 0.0465, 0.9185], ["O", 0.9879, 0.9974, 0.6161], ["O", 0.7419, 0.1398, 0.7217], ["O", 0.5759, 0.4376, 0.718], ["O", 0.029, 0.6935, 0.8943], ["N", 0.3272, 0.3412, 0.6752], ["O", 0.8107, 0.0156, 0.8689], ["O", 0.9295, 0.6112, 0.6788], ["O", 0.2436, 0.1099, 0.887], ["Sm", 0.4117, 0.7915, 0.8136], ["Sm", 0.0535, 0.1298, 0.8727], ["O", 0.5207, 0.0268, 0.9662], ["Sm", 0.1303, 0.4282, 0.8329], ["O", 0.4907, 0.5105, 0.6157], ["Sm", 0.0053, 0.7816, 0.9372], ["Sm", 0.2313, 0.5101, 0.6484], ["O", 0.6885, 0.3709, 0.6769], ["O", 0.6588, 0.8388, 0.9644], ["O", 0.0282, 0.1951, 0.9148], ["Ti", 0.7487, 0.5588, 0.6973], ["Sm", 0.4346, 0.324, 0.8712], ["O", 0.171, 0.3374, 0.617], ["Sm", 0.1058, 0.8032, 0.7009], ["Sm", 0.2331, 0.1988, 0.7245], ["N", 0.8057, 0.6555, 0.961], ["Sm", 0.1275, 0.1591, 0.6466], ["O", 0.3385, 0.6585, 0.965], ["Sm", 0.0255, 0.3793, 0.9364], ["Sm", 0.4666, 0.8408, 0.9376], ["O", 0.0908, 0.9498, 0.6656], ["Sm", 0.5246, 0.8521, 0.6501], ["Sm", 0.3292, 0.9966, 0.6494], ["Sm", 0.926, 0.9063, 0.7491], ["O", 0.8415, 0.6699, 0.6168], ["O", 0.4066, 0.6381, 0.6794], ["O", 0.3332, 0.1762, 0.62], ["O", 0.1702, 0.3348, 0.9647], ["O", 0.3229, 0.4504, 0.7297], ["O", 0.3714, 0.2427, 0.8261], ["N", 0.3245, 0.0555, 0.7132], ["Sm", 0.7324, 0.1641, 0.8765], ["O", 0.0471, 0.1852, 0.8247], ["O", 0.0063, 0.4841, 0.6186], ["Ti", 0.4411, 0.5008, 0.697], ["O", 0.919, 0.8866, 0.9071], ["O", 0.7498, 0.9423, 0.6778], ["O", 0.8318, 0.1627, 0.6155], ["O", 0.2777, 0.4168, 0.8646], ["Ti", 0.6886, 0.1962, 0.9453], ["Sm", 0.8318, 0.9913, 0.9337], ["N", 0.84, 0.1902, 0.9631], ["O", 0.485, 0.9899, 0.6172], ["O", 0.5867, 0.7412, 0.9091], ["O", 0.0072, 0.5201, 0.9653], ["O", 0.4485, 0.8384, 0.7659], ["O", 0.3362, 0.673, 0.6178], ["O", 0.0098, 0.0003, 0.963], ["O", 0.5708, 0.7632, 0.8431], ["O", 0.5333, 0.149, 0.7655], ["Sm", 0.5643, 0.2019, 0.7098], ["O", 0.9649, 0.9091, 0.8413], ["Sm", 0.8205, 0.8254, 0.6457], ["Sm", 0.2312, 0.2026, 0.9341], ["Sm", 0.5227, 0.1718, 0.8151], ["O", 0.8017, 0.3327, 0.9156], ["O", 0.9933, 0.0835, 0.7184], ["O", 0.4177, 0.3885, 0.9167], ["Sm", 0.2863, 0.6206, 0.7504], ["Sm", 0.8196, 0.0003, 0.8215], ["O", 0.1872, 0.843, 0.9648], ["O", 0.2535, 0.5739, 0.794], ["O", 0.6407, 0.044, 0.8126]]}, "structure_after_r2scan": {"lattice_angstrom": [[9.228, 5.328, 0.0], [-9.228, 5.328, 0.0], [0.0, 0.0, 47.119]], "sites_fractional": [["Si", 0.998, 0.4875, 0.5813], ["Si", 0.1697, 0.8386, 0.58], ["Si", 0.9932, 0.9899, 0.5807], ["Si", 0.1696, 0.3359, 0.5804], ["Si", 0.333, 0.6665, 0.5825], ["Si", 0.3323, 0.1665, 0.5827], ["Si", 0.4987, 0.5042, 0.5801], ["Si", 0.6622, 0.8301, 0.5833], ["Si", 0.4998, 0.998, 0.5825], ["Si", 0.6673, 0.3298, 0.5809], ["Si", 0.8278, 0.6623, 0.5799], ["Si", 0.84, 0.1601, 0.5814], ["C", 0.1638, 0.664, 0.5696], ["C", 0.3367, 0.0036, 0.5682], ["C", 0.1643, 0.1633, 0.5694], ["C", 0.3324, 0.5018, 0.5673], ["C", 0.4971, 0.8318, 0.5687], ["C", 0.4994, 0.3328, 0.569], ["C", 0.6655, 0.6667, 0.5673], ["C", 0.8305, 0.9931, 0.5676], ["C", 0.6696, 0.1634, 0.5692], ["C", 0.8341, 0.4963, 0.5684], ["C", 0.9985, 0.8285, 0.5673], ["C", 0.0012, 0.3287, 0.5671], ["Si", 0.166, 0.6659, 0.5286], ["Si", 0.3344, 0.0011, 0.5282], ["Si", 0.1661, 0.1659, 0.5285], ["Si", 0.3333, 0.501, 0.5278], ["Si", 0.4995, 0.8329, 0.5286], ["Si", 0.4996, 0.3328, 0.5284], ["Si", 0.6664, 0.6673, 0.5279], ["Si", 0.8322, 0.9983, 0.5281], ["Si", 0.6672, 0.1654, 0.5286], ["Si", 0.8337, 0.4993, 0.5281], ["Si", 0.9993, 0.8324, 0.5277], ["Si", 0.0001, 0.3325, 0.5277], ["C", 0.1667, 0.5, 0.5149], ["C", 0.3333, 0.8333, 0.5149], ["C", 0.1667, 1.0, 0.5149], ["C", 0.3333, 0.3333, 0.5149], ["C", 0.5, 0.6667, 0.5149], ["C", 0.5, 0.1667, 0.5149], ["C", 0.6667, 0.5, 0.5149], ["C", 0.8333, 0.8333, 0.5149], ["C", 0.6667, 1.0, 0.5149], ["C", 0.8333, 0.3333, 0.5149], ["C", 0.0, 0.6667, 0.5149], ["C", 0.0, 0.1667, 0.5149], ["Si", 0.1667, 0.5, 0.4747], ["Si", 0.3333, 0.8333, 0.4747], ["Si", 0.1667, 1.0, 0.4747], ["Si", 0.3333, 0.3333, 0.4747], ["Si", 0.5, 0.6667, 0.4747], ["Si", 0.5, 0.1667, 0.4747], ["Si", 0.6667, 0.5, 0.4747], ["Si", 0.8333, 0.8333, 0.4747], ["Si", 0.6667, 1.0, 0.4747], ["Si", 0.8333, 0.3333, 0.4747], ["Si", 0.0, 0.6667, 0.4747], ["Si", 0.0, 0.1667, 0.4747], ["C", 0.1667, 0.6667, 0.4613], ["C", 0.3333, 0.0, 0.4613], ["C", 0.1667, 0.1667, 0.4613], ["C", 0.3333, 0.5, 0.4613], ["C", 0.5, 0.8333, 0.4613], ["C", 0.5, 0.3333, 0.4613], ["C", 0.6667, 0.6667, 0.4613], ["C", 0.8333, 0.0, 0.4613], ["C", 0.6667, 0.1667, 0.4613], ["C", 0.8333, 0.5, 0.4613], ["C", 0.0, 0.8333, 0.4613], ["C", 0.0, 0.3333, 0.4613], ["Si", 0.1667, 0.6667, 0.4213], ["Si", 0.3333, 0.0, 0.4213], ["Si", 0.1667, 0.1667, 0.4213], ["Si", 0.3333, 0.5, 0.4213], ["Si", 0.5, 0.8333, 0.4213], ["Si", 0.5, 0.3333, 0.4213], ["Si", 0.6667, 0.6667, 0.4213], ["Si", 0.8333, 0.0, 0.4213], ["Si", 0.6667, 0.1667, 0.4213], ["Si", 0.8333, 0.5, 0.4213], ["Si", 0.0, 0.8333, 0.4213], ["Si", 0.0, 0.3333, 0.4213], ["C", 1.0, 0.5, 0.408], ["C", 0.1667, 0.8333, 0.408], ["C", 0.0, 0.0, 0.408], ["C", 0.1667, 0.3333, 0.408], ["C", 0.3333, 0.6667, 0.408], ["C", 0.3333, 0.1667, 0.408], ["C", 0.5, 0.5, 0.408], ["C", 0.6667, 0.8333, 0.408], ["C", 0.5, 1.0, 0.408], ["C", 0.6667, 0.3333, 0.408], ["C", 0.8333, 0.6667, 0.408], ["C", 0.8333, 0.1667, 0.408], ["Si", 1.0, 0.5, 0.3678], ["Si", 0.1667, 0.8333, 0.3678], ["Si", 0.0, 0.0, 0.3678], ["Si", 0.1667, 0.3333, 0.3678], ["Si", 0.3333, 0.6667, 0.3678], ["Si", 0.3333, 0.1667, 0.3678], ["Si", 0.5, 0.5, 0.3678], ["Si", 0.6667, 0.8333, 0.3678], ["Si", 0.5, 1.0, 0.3678], ["Si", 0.6667, 0.3333, 0.3678], ["Si", 0.8333, 0.6667, 0.3678], ["Si", 0.8333, 0.1667, 0.3678], ["C", 0.1667, 0.6667, 0.3545], ["C", 0.3333, 0.0, 0.3545], ["C", 0.1667, 0.1667, 0.3545], ["C", 0.3333, 0.5, 0.3545], ["C", 0.5, 0.8333, 0.3545], ["C", 0.5, 0.3333, 0.3545], ["C", 0.6667, 0.6667, 0.3545], ["C", 0.8333, 0.0, 0.3545], ["C", 0.6667, 0.1667, 0.3545], ["C", 0.8333, 0.5, 0.3545], ["C", 0.0, 0.8333, 0.3545], ["C", 0.0, 0.3333, 0.3545], ["H", 0.1667, 0.6667, 0.3318], ["H", 0.3333, 0.0, 0.3318], ["H", 0.1667, 0.1667, 0.3318], ["H", 0.3333, 0.5, 0.3318], ["H", 0.5, 0.8333, 0.3318], ["H", 0.5, 0.3333, 0.3318], ["H", 0.6667, 0.6667, 0.3318], ["H", 0.8333, 0.0, 0.3318], ["H", 0.6667, 0.1667, 0.3318], ["H", 0.8333, 0.5, 0.3318], ["H", 0.0, 0.8333, 0.3318], ["H", 0.0, 0.3333, 0.3318], ["Si", 0.0011, 0.5063, 0.9993], ["Si", 0.1718, 0.839, 0.9991], ["Si", 0.0011, 0.9998, 0.9998], ["Si", 0.1671, 0.3285, 0.9997], ["Si", 0.3296, 0.6634, 0.9997], ["Si", 0.3355, 0.1696, 0.0006], ["Si", 0.5, 0.5019, 0.0089], ["Si", 0.662, 0.836, 0.0002], ["Si", 0.502, 0.0062, 0.0005], ["Si", 0.6688, 0.3358, 0.9996], ["Si", 0.8271, 0.6648, 0.997], ["Si", 0.8362, 0.1702, 0.9997], ["C", 0.1676, 0.6697, 0.0132], ["C", 0.3356, 0.0038, 0.0137], ["C", 0.1671, 0.1655, 0.014], ["C", 0.3311, 0.4981, 0.0139], ["C", 0.4959, 0.8342, 0.0132], ["C", 0.5031, 0.336, 0.0141], ["C", 0.6663, 0.6708, 0.0136], ["C", 0.8332, 0.0009, 0.0129], ["C", 0.6692, 0.1702, 0.0137], ["C", 0.8327, 0.5021, 0.0127], ["C", 0.9989, 0.8314, 0.0121], ["C", 0.0033, 0.3376, 0.0125], ["Si", 0.1667, 0.6678, 0.053], ["Si", 0.3329, 0.9999, 0.0534], ["Si", 0.166, 0.1656, 0.0534], ["Si", 0.332, 0.4995, 0.0544], ["Si", 0.4987, 0.8339, 0.0532], ["Si", 0.5008, 0.3331, 0.0545], ["Si", 0.6677, 0.6681, 0.0542], ["Si", 0.8333, 0.0005, 0.053], ["Si", 0.6678, 0.1675, 0.0534], ["Si", 0.8338, 0.5005, 0.0528], ["Si", 0.9999, 0.8322, 0.0525], ["Si", 0.0001, 0.3337, 0.0529], ["C", 0.1667, 0.5, 0.0667], ["C", 0.3333, 0.8333, 0.0667], ["C", 0.1667, 1.0, 0.0667], ["C", 0.3333, 0.3333, 0.0667], ["C", 0.5, 0.6667, 0.0667], ["C", 0.5, 0.1667, 0.0667], ["C", 0.6667, 0.5, 0.0667], ["C", 0.8333, 0.8333, 0.0667], ["C", 0.6667, 1.0, 0.0667], ["C", 0.8333, 0.3333, 0.0667], ["C", 0.0, 0.6667, 0.0667], ["C", 0.0, 0.1667, 0.0667], ["Si", 0.1667, 0.5, 0.1069], ["Si", 0.3333, 0.8333, 0.1069], ["Si", 0.1667, 1.0, 0.1069], ["Si", 0.3333, 0.3333, 0.1069], ["Si", 0.5, 0.6667, 0.1069], ["Si", 0.5, 0.1667, 0.1069], ["Si", 0.6667, 0.5, 0.1069], ["Si", 0.8333, 0.8333, 0.1069], ["Si", 0.6667, 1.0, 0.1069], ["Si", 0.8333, 0.3333, 0.1069], ["Si", 0.0, 0.6667, 0.1069], ["Si", 0.0, 0.1667, 0.1069], ["C", 0.1667, 0.6667, 0.1203], ["C", 0.3333, 0.0, 0.1203], ["C", 0.1667, 0.1667, 0.1203], ["C", 0.3333, 0.5, 0.1203], ["C", 0.5, 0.8333, 0.1203], ["C", 0.5, 0.3333, 0.1203], ["C", 0.6667, 0.6667, 0.1203], ["C", 0.8333, 0.0, 0.1203], ["C", 0.6667, 0.1667, 0.1203], ["C", 0.8333, 0.5, 0.1203], ["C", 0.0, 0.8333, 0.1203], ["C", 0.0, 0.3333, 0.1203], ["Si", 0.1667, 0.6667, 0.1603], ["Si", 0.3333, 0.0, 0.1603], ["Si", 0.1667, 0.1667, 0.1603], ["Si", 0.3333, 0.5, 0.1603], ["Si", 0.5, 0.8333, 0.1603], ["Si", 0.5, 0.3333, 0.1603], ["Si", 0.6667, 0.6667, 0.1603], ["Si", 0.8333, 0.0, 0.1603], ["Si", 0.6667, 0.1667, 0.1603], ["Si", 0.8333, 0.5, 0.1603], ["Si", 0.0, 0.8333, 0.1603], ["Si", 0.0, 0.3333, 0.1603], ["C", 1.0, 0.5, 0.1736], ["C", 0.1667, 0.8333, 0.1736], ["C", 0.0, 0.0, 0.1736], ["C", 0.1667, 0.3333, 0.1736], ["C", 0.3333, 0.6667, 0.1736], ["C", 0.3333, 0.1667, 0.1736], ["C", 0.5, 0.5, 0.1736], ["C", 0.6667, 0.8333, 0.1736], ["C", 0.5, 1.0, 0.1736], ["C", 0.6667, 0.3333, 0.1736], ["C", 0.8333, 0.6667, 0.1736], ["C", 0.8333, 0.1667, 0.1736], ["Si", 1.0, 0.5, 0.2137], ["Si", 0.1667, 0.8333, 0.2137], ["Si", 0.0, 0.0, 0.2137], ["Si", 0.1667, 0.3333, 0.2137], ["Si", 0.3333, 0.6667, 0.2137], ["Si", 0.3333, 0.1667, 0.2137], ["Si", 0.5, 0.5, 0.2137], ["Si", 0.6667, 0.8333, 0.2137], ["Si", 0.5, 1.0, 0.2137], ["Si", 0.6667, 0.3333, 0.2137], ["Si", 0.8333, 0.6667, 0.2137], ["Si", 0.8333, 0.1667, 0.2137], ["C", 0.1667, 0.6667, 0.2271], ["C", 0.3333, 0.0, 0.2271], ["C", 0.1667, 0.1667, 0.2271], ["C", 0.3333, 0.5, 0.2271], ["C", 0.5, 0.8333, 0.2271], ["C", 0.5, 0.3333, 0.2271], ["C", 0.6667, 0.6667, 0.2271], ["C", 0.8333, 0.0, 0.2271], ["C", 0.6667, 0.1667, 0.2271], ["C", 0.8333, 0.5, 0.2271], ["C", 0.0, 0.8333, 0.2271], ["C", 0.0, 0.3333, 0.2271], ["H", 0.1667, 0.6667, 0.2498], ["H", 0.3333, 0.0, 0.2498], ["H", 0.1667, 0.1667, 0.2498], ["H", 0.3333, 0.5, 0.2498], ["H", 0.5, 0.8333, 0.2498], ["H", 0.5, 0.3333, 0.2498], ["H", 0.6667, 0.6667, 0.2498], ["H", 0.8333, 0.0, 0.2498], ["H", 0.6667, 0.1667, 0.2498], ["H", 0.8333, 0.5, 0.2498], ["H", 0.0, 0.8333, 0.2498], ["H", 0.0, 0.3333, 0.2498], ["O", 0.8589, 0.6474, 0.7254], ["Sm", 0.1556, 0.0339, 0.8104], ["Sm", 0.3985, 0.6165, 0.8773], ["O", 0.6569, 0.3248, 0.9648], ["O", 0.3205, 0.9287, 0.8156], ["N", 0.6535, 0.8286, 0.619], ["Sm", 0.3056, 0.9276, 0.7561], ["O", 0.1696, 0.703, 0.7369], ["O", 0.6596, 0.5023, 0.8896], ["Sm", 0.58, 0.5159, 0.934], ["N", 0.124, 0.9829, 0.763], ["O", 0.1768, 0.8587, 0.6145], ["O", 0.6693, 0.3281, 0.6159], ["O", 0.6136, 0.2435, 0.8558], ["Sm", 0.8328, 0.432, 0.8759], ["O", 0.356, 0.1886, 0.9671], ["O", 0.7445, 0.8554, 0.7785], ["Sm", 0.7518, 0.2223, 0.6452], ["Sm", 0.5266, 0.387, 0.6418], ["O", 0.5442, 0.0777, 0.6698], ["Sm", 0.0143, 0.6595, 0.6347], ["O", 0.2091, 0.7456, 0.6656], ["Sm", 0.1982, 0.8226, 0.8668], ["Ti", 0.8532, 0.0966, 0.6984], ["O", 0.9754, 0.2465, 0.6742], ["N", 0.9304, 0.2935, 0.8615], ["O", 0.6202, 0.5887, 0.6743], ["O", 0.325, 0.7708, 0.8976], ["Sm", 0.6711, 0.0111, 0.7642], ["Sm", 0.8157, 0.7474, 0.8792], ["O", 0.2376, 0.6425, 0.8457], ["O", 0.6495, 0.0351, 0.9173], ["O", 0.9831, 0.9684, 0.6154], ["O", 0.7443, 0.1363, 0.722], ["O", 0.5606, 0.4106, 0.7149], ["O", 0.9881, 0.6632, 0.8868], ["N", 0.3153, 0.3311, 0.6714], ["O", 0.8132, 0.9624, 0.8724], ["O", 0.9009, 0.6765, 0.6719], ["O", 0.2461, 0.071, 0.8809], ["Sm", 0.4056, 0.7579, 0.8117], ["Sm", 0.0556, 0.1318, 0.8712], ["O", 0.5174, 0.0223, 0.9657], ["Sm", 0.1199, 0.3954, 0.8277], ["O", 0.4915, 0.5154, 0.6142], ["Sm", 0.9988, 0.7091, 0.938], ["Sm", 0.2153, 0.5026, 0.6513], ["O", 0.7344, 0.3819, 0.678], ["O", 0.6472, 0.8311, 0.966], ["O", 0.0211, 0.1719, 0.9152], ["Ti", 0.7397, 0.539, 0.6958], ["Sm", 0.4293, 0.2965, 0.8697], ["O", 0.181, 0.3511, 0.6151], ["Sm", 0.0969, 0.7869, 0.7016], ["Sm", 0.1953, 0.1473, 0.7167], ["N", 0.7984, 0.6534, 0.9614], ["Sm", 0.0938, 0.1588, 0.6429], ["O", 0.3232, 0.6413, 0.9657], ["Sm", 0.0379, 0.3655, 0.9364], ["Sm", 0.4567, 0.8253, 0.9378], ["O", 0.1026, 0.9939, 0.6738], ["Sm", 0.5079, 0.8404, 0.65], ["Sm", 0.316, 0.0014, 0.6517], ["Sm", 0.8953, 0.8401, 0.7505], ["O", 0.8206, 0.6567, 0.6148], ["O", 0.3817, 0.6179, 0.6873], ["O", 0.3307, 0.1728, 0.6186], ["O", 0.1739, 0.3218, 0.9654], ["O", 0.2986, 0.3935, 0.7284], ["O", 0.3677, 0.2232, 0.8221], ["N", 0.3216, 0.0268, 0.7123], ["Sm", 0.7101, 0.1008, 0.8714], ["O", 0.0174, 0.1353, 0.8207], ["O", 0.995, 0.4641, 0.6169], ["Ti", 0.4243, 0.4703, 0.6971], ["O", 0.969, 0.8841, 0.9118], ["O", 0.7383, 0.9525, 0.6749], ["O", 0.8667, 0.1589, 0.6154], ["O", 0.2643, 0.379, 0.8592], ["Ti", 0.6913, 0.1871, 0.9448], ["Sm", 0.8237, 0.9587, 0.9339], ["N", 0.8383, 0.1781, 0.9629], ["O", 0.4952, 1.0, 0.6175], ["O", 0.5862, 0.7124, 0.9114], ["O", 0.005, 0.52, 0.9647], ["O", 0.4563, 0.8166, 0.7623], ["O", 0.3271, 0.6671, 0.6179], ["O", 0.006, 0.0052, 0.9654], ["O", 0.5593, 0.7286, 0.8422], ["O", 0.5416, 0.1289, 0.7635], ["Sm", 0.5648, 0.1951, 0.7128], ["O", 0.9682, 0.8535, 0.8396], ["Sm", 0.808, 0.8103, 0.6474], ["Sm", 0.2016, 0.1311, 0.9336], ["Sm", 0.5235, 0.1539, 0.8119], ["O", 0.8077, 0.3257, 0.9169], ["O", 0.9398, 0.0292, 0.7223], ["O", 0.3704, 0.3528, 0.9131], ["Sm", 0.2922, 0.5939, 0.7447], ["Sm", 0.7903, 0.9136, 0.8237], ["O", 0.1863, 0.8502, 0.9644], ["O", 0.2496, 0.5446, 0.7898], ["O", 0.6443, 0.0161, 0.8147]]}, "definitions": "The barrier for holes is the channel's valence edge less the insulator's, and that for electrons is the insulator's conduction edge less the channel's. By our own rule, the glass's valence edge passes over one filled level for every 20 anions, which in oxides usually puts it 0.2 to 0.7 eV under the highest, and with nitrogen can put it further. Its conduction edge passes over up to as many empty levels that are spread over fewer than ten atoms.", "notes_on_the_results": {"caveats": ["Half or more of this design's stacks partly crystallised, so its mean barriers aren't those of a wholly amorphous insulator."]}, "run_times": ["r²SCAN and HSE06 on the channel's crystal in our DFT code (8 atoms): 8 s on 16 vCPUs (Intel Xeon).", "melt, quench and vibrations of the glass with PET-MAD, 6 runs (99 atoms): 1,243 to 2,421 s each on 4 vCPUs (AMD EPYC, Intel Xeon).", "r²SCAN relaxation of the glass in our DFT code, 6 runs (99 atoms): 247 to 1,039 s each on 16 vCPUs (AMD EPYC, Intel Xeon).", "levels of the glass in our DFT code, once with HSE06 and twice with dielectric-dependent PBE0, 6 runs (99 atoms): 395 to 1,073 s each on 16 vCPUs (Intel Xeon).", "melt and quench of the insulator on the channel with PET-MAD, 10 runs (271 atoms): 730 to 1,606 s each on 16 vCPUs (AMD EPYC, Intel Xeon).", "r²SCAN relaxation of the stack in our DFT code, 10 runs (367 atoms): 254 to 468 s each on 16 vCPUs (AMD EPYC, Intel Xeon)."]}